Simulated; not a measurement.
{"formula": "HgHF3", "space_group": "P2_1/c", "property": "refractive index and optical absorption", "method": {"name": "r²SCAN by independent particles, moved to HSE06's gap, without excitons, local fields, phonons or spin–orbit coupling", "program": "dft", "known_error": "In our tests on 54 crystals with direct gaps over 1.2 eV, it missed the refractive index measured below the gap by 3% on average, while Abbe numbers were about a quarter too high, and absorption near the edge was often only half the measured."}, "notes": ["If p, d or f levels of Hg form a band edge, spin–orbit coupling mixes them, which can brighten a weak or forbidden transition, though not one that parity forbids, and can shrink the spread between polarisations.", "The onsets share the error of HSE06's gap. In our tests on 150 semiconductors to which it gave 1 to 4 eV, HSE06 missed the measured gap by 0.3 eV on average, and was up to about 1 eV too narrow in ionic ones.", "The remaining notes are on the crystal's structure and ground state.", "The gap of a halide in r²SCAN is typically 25 to 35% too narrow, by our tests.", "With spin–orbit coupling a gap in r²SCAN is usually too narrow, so it needn't be nearer the real one than the gap without."], "caution": "Some of these results are doubtful; see the notes after them.", "structure": {"cell": {"a": 5.149, "b": 6.258, "c": 8.318, "beta": 112.64}, "sites": [["Hg", "4e", 0.1434, 0.1472, 0.2091], ["H", "4e", 0.2961, 0.5583, 0.0784], ["F", "4e", 0.1273, 0.1535, 0.9341], ["F", "4e", 0.2263, 0.6098, 0.9228], ["F", "4e", 0.3679, 0.5207, 0.2117]], "relaxed_in": "r²SCAN", "starting_structure": "a calculated one from the Alexandria database"}, "values": {"refractive_index_at_long_wavelengths": 1.62, "electronic_permittivity": 2.64, "refractive_index_at_589_nm": 1.65, "refractive_index_at_589_nm_by_polarisation": {"nearly perpendicular to the bc plane": 1.59, "along b": 1.63, "at 9° from c": 1.72}, "birefringence_at_long_wavelengths": 0.125, "birefringence_at_589_nm": 0.135, "abbe_number": 37, "onset_of_direct_absorption_at_1_per_μm_eV": 4.32, "onset_above_band_gap_eV": 0.77, "onset_of_direct_absorption_at_10_per_μm_eV": 5.41, "direct_absorption_at_589_nm_per_μm": 0, "efficiency_of_an_ideal_solar_cell_0.5_μm_thick_by_direct_absorption_percent": 0.1}, "ground_state": {"method": "r²SCAN", "program": "dft", "energy_above_hull_meV_per_atom": 23, "magnetic_order": "none"}, "notes_on_the_results": {"notes": ["Every transition is moved up by 1.35 eV, which makes the least direct gap 3.60 eV, as in HSE06. The band gap in HSE06 is 3.55 eV, and without phonons nothing is absorbed between the two.", "The transition across r²SCAN's least direct gap, at Γ, is forbidden or nearly so: its Kane energy 2|p|²/m is under 0.01 eV. The first transition at that point whose mean Kane energy is 1 eV or more lies 1.78 eV higher.", "Direct absorption that is under 1 per μm, but can still matter in a thick piece, begins at the least direct gap of 3.60 eV.", "Some polarisation reaches 1 per μm at 4.00 eV, and at 4.71 eV all of them do, a spread of 0.72 eV. The first polarisation lies along b and the last at 48° from a, 90° apart.", "Up to 11 eV, the mean ε₂, smoothed by 0.1 eV, has a peak of 1.7 at 7.1 eV.", "Spin–orbit coupling, which is left out, narrows the least direct gap by 0.22 eV, and may move the onsets by as much."]}, "run_times": {"this_property": ["HSE06 single point with band energies (20 atoms, 40 k-points, bands at 5 k-points): 30 s on 16 vCPUs (Intel Xeon).", "r²SCAN single point with independent-particle optics (20 atoms, 72 k-points, 36-point k-mesh for the optics, 140 bands, k·p interpolation between the k-points): 72 s on 4 vCPUs (Intel Xeon).", "r²SCAN single point with independent-particle optics (20 atoms, 72 k-points, 1 k-point for the optics, 28 empty bands): 30 s on 4 vCPUs (Intel Xeon).", "Together these used 15 vCPU-minutes."]}}